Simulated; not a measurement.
{"formula": "SiP", "space_group": "Cmc2_1", "property": "an insulator's quasiparticle gap, as photoemission measures it", "method": {"name": "a repeat of G₀W₀, starting from the crystal as relaxed in r²SCAN+rVV10", "program": "VASP 6.6.1", "settings": {"start": "r²SCAN"}, "as_run": ["G₀W₀ was repeated only on a coarser k-mesh and with the smaller bases, with no estimate of the repeat's own error. The corrections for finer meshes and for the largest basis are our DFT code's in both results, and are unchecked."], "by_quantity": ["band gap, least direct gap: G₀W₀ from r²SCAN"], "the_first_calculation_in_general": "One step of many-body perturbation theory corrects a starting functional's band edges for screened exchange and correlation. Excitons, phonons and spin–orbit coupling, which usually lower absorption edges, are left out. Started from r²SCAN it averaged 0.1 eV above 24 simple solids' measured gaps, and started from HSE06 0.3, scattering by 0.2. From r²SCAN, shallow filled d levels left gaps too narrow, by 1.4 eV in CuCl and 0.5 in ZnO, probably partly because our basis is incomplete. Our DFT code calculates the quasiparticle levels. Our own scripts extrapolate them in plane waves and k-points, interpolate the corrections onto the crystal's denser bands, and for heavy atoms may estimate spin–orbit coupling from its effect in r²SCAN."}, "caution": "Some of these results are doubtful; see the notes after them.", "structure": {"cell": {"a": 3.518, "b": 20.508, "c": 13.827}, "sites": [["Si", "4a", 0, 0.0599, 0], ["Si", "4a", 0, 0.1707, 0.0416], ["Si", "4a", 0, 0.2021, 0.6129], ["Si", "4a", 0, 0.205, 0.4438], ["Si", "4a", 0, 0.4326, 0.9288], ["Si", "4a", 0, 0.4356, 0.0981], ["P", "4a", 0, 0.0004, 0.6401], ["P", "4a", 0, 0.1138, 0.3521], ["P", "4a", 0, 0.2311, 0.9018], ["P", "4a", 0, 0.3106, 0.6423], ["P", "4a", 0, 0.3444, 0.1897], ["P", "4a", 0, 0.4589, 0.3993]], "relaxed_in": "r²SCAN+rVV10", "starting_structure": "a measured one from the Crystallography Open Database"}, "values": {"band_gap_by_G₀W₀_from_r²SCAN_in_eV": 2.11, "least_direct_gap_by_G₀W₀_from_r²SCAN_in_eV": 2.26, "excess_of_the_least_direct_gap_over_the_band_gap_by_G₀W₀_from_r²SCAN_in_eV": 0.15}, "notes_on_the_results": {"notes": ["VASP repeated G₀W₀ from r²SCAN on the ground state's structure, with its own PAW files, on 3 k-points. A band edge lies off that mesh, so the two codes are taken to differ there as they do on it. VASP also repeated the runs that extrapolate the basis, up to a cutoff of 165 eV in the screening, on a coarse mesh. The corrections for finer meshes and higher cutoffs are our DFT code's.", "Band gap by G₀W₀: 2.11 eV with VASP's runs in place of those of our DFT code, against 2.09 from our DFT code alone. The least direct gap is 2.26 eV, against 2.24.", "G₀W₀ was repeated only on a coarser k-mesh and with the smaller bases, with no estimate of the repeat's own error. The corrections for finer meshes and for the largest basis are our DFT code's in both results, and are unchecked."]}, "run_times": {"this_calculation": ["VASP, G₀W₀@r²SCAN quasiparticle energies with their ground state, 2 runs (24 atoms, 3 k-points): 16 min (1,280 bands, 105 eV screening cutoff) and 21 min (1,184 bands, 100 eV screening cutoff) on 16 vCPUs.", "VASP, G₀W₀@r²SCAN quasiparticle energies with their ground state (24 atoms, 3 k-points, 2,460 bands, 165 eV screening cutoff): 24 min on 60 vCPUs (Intel Xeon).", "Together these used 33 vCPU-hours."]}}